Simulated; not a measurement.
{"formula": "MnFeAl", "space_group": "I4mm", "property": "magnetic ground state among collinear orders", "method": {"name": "r²SCAN", "program": "dft", "known_error": "On metals of V to Ni other than oxides and halides in our tests, it told rightly whether a magnet has a net moment or is an antiferromagnet in 82 of 96, made strong magnets' net moments 14% too large on average, and gave moments to 13 of 22 that have no magnetic order. Its competing phases and elements may have used any of our builds. Put on one zero, their energies agreed within 0.13 meV per atom in nine of ten, but about one magnetic run in fifty ended in another state."}, "notes": ["The moments are spins alone, and a site's is that within a sphere whose radius is about 0.4 of its atom's shortest bond.", "Moments that are too large can reverse the polarisation's sign, as they do in iron.", "r²SCAN puts the magnetic metals Cr, Fe and Co too low in energy beside many of their compounds, so one that has been made can seem unstable, most of all where that element is among its competing phases.", "In our tests r²SCAN made most magnetic metals' net moments too large, a few by over half. A weak moment can be several times too large, and even a large one may not be real.", "r²SCAN's large moments on Mn made several metals' volumes over 5% too large in our tests."], "caution": "Some of these results are doubtful; see the notes after them.", "values": {"magnetic_order": "ferromagnetic", "kind_of_order_is_decided_in_this_method": true, "net_moment_μB_per_formula_unit": 5.78, "magnetisation_T": 1.69, "site_moments_μB": {"Mn": 3.39, "Fe": 2.63, "Al": -0.12}, "spin_polarisation_at_fermi_level_percent": -67, "list_of_orders": [{"order": "parallel spins", "energy_meV_per_magnetic_atom": 0}, {"order": "spins opposed in half of the Fe–Mn pairs at 2.56 Å, none at 2.87 Å and half of the Mn–Mn pairs at 3.05 Å", "energy_meV_per_magnetic_atom": 23}, {"order": "spins opposed in 1/4 of the Fe–Mn pairs at 2.56 Å, none at 2.87 Å and half of the Mn–Mn pairs at 3.05 Å", "energy_meV_per_magnetic_atom": 29}, {"order": "spins opposed in all of the Fe–Mn pairs at 2.56 Å, none at 2.87 Å and none of the Mn–Mn pairs at 3.05 Å", "energy_meV_per_magnetic_atom": 189}, {"order": "Fe opposed to Mn (spins opposed in all of the Fe–Mn pairs at 2.56 Å, all at 2.87 Å and none of the Mn–Mn pairs at 3.05 Å) (1.7 μB on Fe)", "energy_meV_per_magnetic_atom": 279}]}, "structure": {"cell": {"a": 3.054, "c": 8.542}, "sites": [["Mn", "2a", 0, 0, 0], ["Fe", "2a", 0, 0, 0.337], ["Al", "2a", 0, 0, 0.6789]], "relaxed_in": "r²SCAN", "starting_structure": "a calculated one from the Alexandria database"}, "ground_state": {"method": "r²SCAN", "program": "dft", "energy_above_hull_meV_per_atom": 96}, "notes_on_the_results": {"notes": ["By their coarse meshes of k-points, the list's energies can be several meV off.", "The polarisation is averaged over about 0.1 eV, and is negative since it favours the minority spin.", "The crystal's relaxation moved far from the starting structure.", "The search of magnetic orders also led to another form, with space group Imm2 and 13.26 Å³ per atom, which is 29 meV per atom lower. That form is ferromagnetic, with moments of up to 3.37 μB within atomic spheres.", "Another structure of this formula, one from Alexandria in space group P4/nmm, lies 52 meV per atom below the crystal.", "This is the lowest state, but for one that is told of below, found from 15 collinear starts. The list's distances and energies, per Mn or Fe atom, are from rougher runs with fewer k-points, on the structure relaxed from parallel spins. With the two compared states relaxed and with the full k-points, the best other state lies 9.9 meV per Mn or Fe atom higher. The list leaves out further states, from +42 up.", "The best other state, which lay at +23 meV per Mn or Fe atom in the rougher runs, has relaxed into a structure that differs from the ground state's by a strain of up to 3.7% and shifts of up to 0.04 Å. A start with parallel spins that is relaxed from there ends in another form, 29 meV per atom below the one whose results are given here. So the difference between the orders holds a change of structure, and isn't only a coupling of the spins."]}}